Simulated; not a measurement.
{"formula": "SrCaAgBi", "space_group": "F-43m", "property": "band gap under pressure", "method": {"name": "r²SCAN+rVV10, from cells of slightly less and more volume with the shape and atoms relaxed, at 0 K", "program": "dft", "known_error": "In our tests of r²SCAN on nine mostly stiff crystals without moments, the gap's dE/d ln V was on average 1.0 eV from the measured one and its dE/dP 7 meV per GPa, though a soft crystal's error per GPa can be many times that."}, "notes": ["The remaining notes are on the crystal's structure and ground state.", "The ground state's two gaps alone don't show whether spin–orbit coupling has inverted the bands."], "caution": "Some of these results are doubtful; see the notes after them.", "structure": {"cell": {"a": 7.789}, "sites": [["Sr", "4a", 0, 0, 0], ["Ca", "4b", 0.5, 0.5, 0.5], ["Ag", "4c", 0.25, 0.25, 0.25], ["Bi", "4d", 0.75, 0.75, 0.75]], "relaxed_in": "r²SCAN+rVV10", "starting_structure": "a calculated one from the Alexandria database"}, "values": {"gap_slope_with_pressure_meV_per_GPa": -43.0, "gap_slope_with_log_volume_eV": 1.67, "least_direct_gap_slope_with_log_volume_eV": -0.25, "hydrostatic_bulk_modulus_GPa": 39.0}, "ground_state": {"method": "r²SCAN+rVV10", "program": "dft", "energy_above_hull_meV_per_atom": 102, "band_gap_eV": 0.09, "band_gap_with_spin_orbit_eV": 0.05, "magnetic_order": "none"}, "notes_on_the_results": {"notes": ["With 1% less and more volume (steps of 0.01 in ln V), and the shape and atoms relaxed, the pressure changes by +0.40 and −0.38 GPa, which is a bulk modulus of 39.0 GPa.", "The r²SCAN+rVV10 gap changes by −17 meV when squeezed and by +17 meV when stretched, so dE/d ln V is 1.67 eV and dE/dP is −43.0 meV per GPa.", "The least direct gap changes by +3 meV when squeezed and by −2 meV when stretched, so its dE/d ln V is −0.25 eV and its dE/dP is 6.5 meV per GPa.", "A slope of under 1 eV in the volume is within the method's error, so even its sign is unsure.", "Spin–orbit coupling may invert the bands, and these values, which leave it out, could then be far off.", "The remaining notes are on the crystal's structure and ground state.", "In r²SCAN+rVV10, a gap as narrow as this crystal's is often half the real one, or less."]}, "run_times": {"this_property": ["r²SCAN+rVV10 relaxation in a fixed cell, 3 runs (4 atoms, 7×7×7 k-mesh, 1 step): 9 to 11 s each on 4 vCPUs (Intel Xeon), summing to 29 s.", "r²SCAN+rVV10 single point with band energies, 3 runs (4 atoms, 6×6×6 k-mesh, bands at 49 k-points): 10 to 12 s each on 4 vCPUs (Intel Xeon), summing to 33 s.", "Together these used 4.1 vCPU-minutes."]}}